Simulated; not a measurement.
{"formula": "RhO2", "space_group": "P4_2/mnm", "property": "phonon-limited electrical resistivity", "method": {"name": "An attempt at harmonic phonons and their coupling to each spin's electrons by linear response in PBEsol, without spin–orbit coupling", "program": "dft", "known_error": "It leaves out magnons and disorder of the spins, and in our tests it gave 0.24 to 0.79 times the measured resistivities of seven magnets that are ordered at 300 K, and Fe's current a polarisation of 21%, against 77% measured in a film (arXiv:2412.20531)."}, "notes": ["It's in PBEsol since the DFT code's linear response in r²SCAN doesn't take magnets.", "The remaining notes are on the crystal's structure and ground state.", "Without a U, r²SCAN can turn an insulating oxide or halide with moments into a metal.", "r²SCAN can give a metal moments that are too large, or that the real one lacks, and can choose the wrong order."], "caution": "The crystal's structure or ground state is in some doubt; see the notes after the results.", "values": {"resistivity_300K_microohm_cm": null}, "structure": {"cell": {"a": 4.495, "c": 3.089}, "sites": [["Rh", "2a", 0, 0, 0], ["O", "4f", 0.3063, 0.3063, 0]], "relaxed_in": "r²SCAN", "starting_structure": "a measured one from the Crystallography Open Database"}, "ground_state": {"method": "r²SCAN", "program": "dft", "energy_above_hull_meV_per_atom": 0, "magnetic_order": "ferromagnetic", "kind_of_order_is_decided_in_this_method": false}, "notes_on_the_results": {"notes": ["No value is given. PBEsol loses its moments, so the response would be of another state than the ground state's. Either state may be the real one.", "The remaining notes are on the crystal's structure and ground state.", "The magnetic order is undecided, since the lowest states are too close to rank with confidence.", "The ground state leaves out spin–orbit coupling, which is strong on Rh, and can change or remove the moments, and with them the order and any gap."]}, "run_times": {"this_property": ["PBEsol single point, 3 runs (6 atoms): from 7 s (144 k-points, spin-polarised) to 12 s (1,408 k-points, spin-polarised) on 4 vCPUs (AMD EPYC), summing to 27 s.", "PBEsol relaxation (6 atoms, 588 k-points, 6 steps): 10 s on 4 vCPUs (AMD EPYC).", "Together these used 2.5 vCPU-minutes."]}}